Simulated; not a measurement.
{"formula": "AlAsS3", "space_group": "C2/m", "property": "Seebeck coefficient against doping and temperature", "of": {"carriers": "holes"}, "method": {"name": "Boltzmann equation at a constant relaxation time, on HSE06's bands with spin–orbit coupling, as our own script fitted them to its levels and r²SCAN's", "program": "The DFT code and BoltzTraP2 26.3.1", "known_error": "In our only tests with gaps over 1 eV in r²SCAN, on three oxides and TiCoSb, whose gaps reach 2.2 eV, it fell short of all 14 measured coefficients, typically by a third. Our checks add no k-points between the lines that a note describes, so a value can occasionally be off by several times what they show, above all where many bands cross near an edge, as in a supercell."}, "notes": ["Each mass is that of one parabolic band with as many holes and the same conductivity or Seebeck coefficient.", "While one sign of carrier conducts, the coefficient depends on how the relaxation time changes with energy, and not on its length. The second set of values has scattering in proportion to the density of states, which in doped crystals missed measurements by more, nearly always falling short, and sometimes had the wrong sign.", "The highest power factor is sought among the dopings of 10¹⁷ to 10²¹ per cm³ that give the coefficient the carriers' own sign, and leave the Fermi level within 0.5 eV of the gap.", "Doping only moves the Fermi level in the static crystal's bands, which is crude at 10²¹ per cm³. Phonon drag and polarons are left out, and whether the crystal can be so doped or so heated isn't calculated.", "The remaining notes are on the crystal's structure and ground state.", "The gap in r²SCAN+rVV10 is typically 20 to 30% too narrow, by our tests."], "caution": "Some of these results are doubtful; see the notes after them.", "values": {"net_doping_per_cm3": [1e+18, 1e+19, 1e+20, 1e+21], "seebeck_coefficient_microvolt_per_K": {"300 K": [652, 454, 256, 64], "600 K": [705, 507, 308, 111], "900 K": [741, 543, 345, 151]}, "seebeck_coefficient_with_scattering_by_density_of_states_microvolt_per_K": {"300 K": [636, 438, 246, 63], "600 K": [695, 497, 299, 97], "900 K": [723, 524, 325, 124]}, "seebeck_coefficient_by_axis_microvolt_per_K": {"best conducting": {"300 K": [669, 470, 269, 63], "600 K": [709, 510, 311, 110], "900 K": [742, 543, 345, 149]}, "second": {"300 K": [609, 411, 217, 64], "600 K": [685, 487, 290, 110], "900 K": [731, 533, 335, 149]}, "third": {"300 K": [654, 457, 264, 98], "600 K": [736, 538, 340, 141], "900 K": [772, 574, 375, 175]}}, "conductivity_over_relaxation_time_1e18_per_ohm_m_s": {"300 K": [0.025, 0.25, 2.4, 20], "600 K": [0.021, 0.21, 2.1, 18], "900 K": [0.018, 0.18, 1.8, 16]}, "conductivity_over_relaxation_time_by_axis_1e18_per_ohm_m_s": {"best conducting": {"300 K": [0.051, 0.51, 5.2, 47], "600 K": [0.046, 0.46, 4.6, 40], "900 K": [0.04, 0.4, 4.0, 35]}, "second": {"300 K": [0.02, 0.2, 1.8, 11], "600 K": [0.013, 0.13, 1.3, 10], "900 K": [0.011, 0.11, 1.0, 8.9]}, "third": {"300 K": [0.0029, 0.029, 0.28, 2.7], "600 K": [0.0029, 0.029, 0.28, 2.9], "900 K": [0.0029, 0.028, 0.28, 2.8]}}, "undoped_seebeck_coefficient_microvolt_per_K": {"900 K": -672}, "undoped_seebeck_coefficient_with_scattering_by_density_of_states_microvolt_per_K": {"900 K": -978}, "undoped_seebeck_coefficient_by_axis_microvolt_per_K": {"best conducting": {"900 K": -770}, "second": {"900 K": 312}, "third": {"900 K": -79}}, "undoped_conductivity_over_relaxation_time_1e18_per_ohm_m_s": {"900 K": 0.0001}, "undoped_conductivity_over_relaxation_time_by_axis_1e18_per_ohm_m_s": {"best conducting": {"900 K": 0.00028}, "second": {"900 K": 2.2e-05}, "third": {"900 K": 9.5e-06}}, "undoped_carriers_of_each_sign_per_cm3": {"900 K": 1300000000000000.0}, "fermi_level_below_the_valence_band_top_eV": {"300 K": [-0.14, -0.08, -0.01, 0.09], "600 K": [-0.32, -0.2, -0.08, 0.08], "900 K": [-0.52, -0.34, -0.16, 0.05]}, "conductivity_mass_in_electron_masses": {"300 K": [1.1, 1.1, 1.2, 1.4], "600 K": [1.4, 1.4, 1.4, 1.6], "900 K": [1.6, 1.6, 1.6, 1.8]}, "seebeck_mass_in_electron_masses": {"300 K": [3.4, 3.4, 3.3, 2.2], "600 K": [2.6, 2.6, 2.5, 2.1], "900 K": [2.3, 2.3, 2.2, 2.0]}, "highest_power_factor_over_relaxation_time_1e10_W_per_m_K2_s": {"300 K": 19, "600 K": 28, "900 K": 37}, "doping_at_that_power_factor_per_cm3": {"300 K": 2e+20, "600 K": 4e+20, "900 K": 7e+20}, "seebeck_coefficient_at_that_power_factor_microvolt_per_K": {"300 K": 180, "600 K": 182, "900 K": 182}, "gap_of_these_bands_eV": 1.98}, "structure": {"cell": {"a": 13.34, "b": 3.404, "c": 11.91, "beta": 126.68}, "sites": [["Al", "4i", 0.2398, 0, 0.3827], ["As", "4i", 0.2907, 0, 0.8881], ["S", "4i", 0.1245, 0, 0.4722], ["S", "4i", 0.3471, 0, 0.2534], ["S", "4i", 0.397, 0, 0.7976]], "relaxed_in": "r²SCAN+rVV10", "starting_structure": "a calculated one from the Alexandria database"}, "ground_state": {"method": "r²SCAN+rVV10", "program": "dft", "energy_above_hull_meV_per_atom": 50, "magnetic_order": "none"}, "notes_on_the_results": {"notes": ["The bands are r²SCAN's, corrected by a fit to HSE06's own levels at 44 k-points. Near the edges the fit misses a point that is left out of it by about 4 meV, on average.", "The bands have a gap of 1.98 eV, against a gap of 1.42 eV in r²SCAN with spin–orbit coupling.", "Within 0.3 eV of their top, the valence bands have maxima at the zone-boundary point k = (0, 0, 0.5) (one valley), at the zone-boundary point k = (1, 0, −1) (one valley, 0.02 eV lower) and at the zone-boundary point k = (0, 0, 0.5) (one valley, 0.07 eV lower). Here k is in the reciprocal axes of the conventional cell. Valleys with a barrier of under 15 meV between them count as one. Where two bands cross, the interpolation can make the crossing look like a valley.", "The sums count the calculated bands' states within 1.2 eV of the band edges, with BoltzTraP2's limit on the Fermi function's argument (fd._FD_XMAX) set to 60. For the second set, our script finds the mean squared velocity at each energy in bins of 0.005 meV, on up to eight randomly shifted k-meshes.", "BoltzTraP2 interpolated the bands from 1,479 k-points that symmetry leaves distinct, and misses further points near the edges by about 1 meV. The crystal's lattice planes lie up to 9.6 Å apart, so each k-point near a band edge was put on a line of 12 across the zone, at right angles to those planes. As a check, the sums were repeated with lines of half as many, and with a Fourier series that is smoother from one line to the next, each time with other random shifts. That changes the given tables of Seebeck coefficients and conductivities by 3% or less, with a coefficient's size taken as at least 86 μV/K and at most 500.", "The undoped values hang on the gap, and the coefficient above all on the assumption that electrons and holes have the same relaxation time. At 900 K they hold only for a perfect crystal, since a real one's defects can outnumber so few carriers. At 300 and 600 K so few carriers cross the gap that they aren't given.", "The values without an axis are for grains of all orientations side by side. In so low a symmetry the axes are the conductivity's principal ones, which are found anew at each doping and temperature. It can conduct under 5% as well along the third as it does at best, so the coefficient there is of little use.", "The remaining notes are on the crystal's structure and ground state.", "The crystal's relaxation moved far from the starting structure."]}, "run_times": {"this_property": ["r²SCAN single point, 2 runs (10 atoms): 9 s (48 k-points) and 18 s (225 k-points) on 4 vCPUs (AMD EPYC).", "r²SCAN single point with band energies, 4 runs (10 atoms, 48 k-points): from 9 s (bands at 15 k-points) to 18 s (bands at 90 k-points) on 4 vCPUs (AMD EPYC), summing to 48 s.", "r²SCAN+SOC single point with band energies, 10 runs (10 atoms, 48 k-points): from 6 s (bands at 6 k-points) to 32 s (bands at 127 k-points) on 16 vCPUs, summing to 2.6 min.", "Gaussian-process model of a hybrid's correction to the bands, 3 runs: 4 s each on 4 vCPUs (AMD EPYC), summing to 12 s.", "HSE06+SOC single point with band energies, 2 runs (10 atoms, 36 k-points, light settings): 43 s (bands at 13 k-points) and 2.0 min (bands at 18 k-points) on 16 vCPUs.", "r²SCAN+SOC single point with band energies, 5 runs (10 atoms, 48 k-points): from 49 s to 82 s (both of those: bands at 169 k-points) on 16 vCPUs (Intel Xeon), summing to 4.9 min.", "BoltzTraP2, band interpolation and Boltzmann transport (10 atoms, 9 bands, 1,479 irreducible k-points): 1.8 min on 16 vCPUs (AMD EPYC).", "BoltzTraP2, band interpolation and Boltzmann transport, 2 runs (10 atoms, 9 bands): 62 s (1,479 irreducible k-points) and 63 s (1,158 irreducible k-points) on 4 vCPUs (AMD EPYC).", "BoltzTraP2, band interpolation and search for valleys (10 atoms, 9 bands, 642 irreducible k-points): 31 s on 4 vCPUs (AMD EPYC).", "Together these used 3.5 vCPU-hours."]}}